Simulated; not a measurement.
{"formula": "Hf2Te3", "space_group": "P2_1/m", "property": "plasma frequency and Fermi velocity", "method": {"name": "r²SCAN+rVV10", "program": "The DFT code and BoltzTraP2 26.3.1", "known_error": "In our tests on 28 metals, its plasma frequencies missed the measured ones by 13% in the median and were mostly too high, most of all in the magnets Fe and FeSn, at 1.7 and 2.6 times the measured."}, "notes": ["BoltzTraP2 interpolated the bands from 1494 irreducible k-points. The sums over the Fermi surface are at 300 K, without spin–orbit coupling. The plasma frequency is Drude's, unscreened. All electrons are taken to have one mean free path λ, which isn't calculated. Correlations that make electrons heavier are left out."], "caution": "Some of these results are doubtful; see the notes after them.", "values": {"plasma_frequency_eV": 1.0, "rms_fermi_velocity_1e5_m_per_s": 2.46, "resistivity_times_mean_free_path_1e-16_ohm_m2": 136, "lowest_plasma_frequency_eV": 0.65, "highest_plasma_frequency_eV": 1.17, "resistivity_times_mean_free_path_along_best_axis_1e-16_ohm_m2": 98.1, "resistivity_times_mean_free_path_along_worst_axis_1e-16_ohm_m2": 273}, "structure": {"cell": {"a": 7.24, "b": 3.987, "c": 9.955, "beta": 104.49}, "sites": [["Hf", "2e", 0.1348, 0.25, 0.1583], ["Hf", "2e", 0.2893, 0.25, 0.4944], ["Te", "2e", 0.53, 0.25, 0.3098], ["Te", "2e", 0.744, 0.25, 0.0068], ["Te", "2e", 0.9798, 0.25, 0.6586]], "relaxed_in": "r²SCAN+rVV10", "starting_structure": "a calculated one from the Alexandria database"}, "ground_state": {"method": "r²SCAN+rVV10", "program": "dft", "energy_above_hull_meV_per_atom": 9, "magnetic_order": "none"}, "notes_on_the_results": {"notes": ["The plasma frequency is 1.17 eV along b, 1.10 at 12° from the normal to the ab plane and 0.65 at 12° from a, with a root mean square of 1.00. On their own k-mesh, these sums have 0.18 states per eV and atom at the Fermi level.", "The resistivity times λ is 98.1 × 10⁻¹⁶ Ω m² along b, 121 at 13° from the normal to the ab plane and 273 at 13° from a, with a harmonic mean of 136.", "In this method it has few carriers, whose number rests on a slight overlap of the bands, so these figures are only rough.", "The remaining notes are on the crystal's structure and ground state.", "The ground state's bands, in r²SCAN+rVV10, touch or overlap only slightly, and that functional can close a real gap."]}, "run_times": {"this_property": ["r²SCAN+rVV10 single point with band energies, 7 runs (10 atoms, 168 k-points): from 11 s (bands at 210 k-points) to 76 s (bands at 1,494 k-points) on 16 vCPUs (AMD EPYC), summing to 4.0 min.", "BoltzTraP2, band interpolation and Boltzmann transport, 4 runs (10 atoms, 5 bands): from 2 s (84 irreducible k-points) to 9 s (1,494 irreducible k-points) on 4 vCPUs (AMD EPYC), summing to 16 s.", "Together these used 64 vCPU-minutes."]}}